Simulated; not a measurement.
{"series": "Ions by the loss of Cl from MCl(C2H4), in the gas", "what_changes": "the central atom, M", "about": "These values are gathered from the members' own records, and the series may have further members that aren't given here. A pair of members is compared in the methods that have both. The methods disagree on it if two put it in opposite orders, each by more than any stated margin, and it's otherwise too close to tell if one is within that margin. Signs are counted likewise. A percentage is null where the mean size is within the margin. Agreement between methods doesn't show that they're right.", "quantities": [{"quantity": "the threshold at 0 K of dissociative attachment, with the electron on what is lost, in eV", "methods_and_checks": ["A threshold is the least energy that an electron has to bring for the parts at rest, with no barrier or resonance calculated, and a negative one means that the step gives out energy. Single points in PySCF, in a triple-zeta basis with diffuse functions (quadruple zeta for CCSD(T)), on ωB97X-D3(BJ) structures, with a shared spin–orbit shift and, unless the value is vertical, zero-point energy. A member may never have been made. Each ion has the lowest form that any start reached. Other isomers weren't searched for, and may lie lower. Thresholds of attachment aren't checked against measurements."], "members": [{"member": "e⁻ + CuCl(C2H4) → Cu(C2H4) + Cl⁻", "ωB97M-V": 1.56, "PBE0-D3(BJ)": 1.56, "r²SCAN-D4": 1.78, "B2GP-PLYP-D3(BJ)": 1.68, "CCSD(T)": 1.75}, {"member": "e⁻ + AgCl(C2H4) → Ag(C2H4) + Cl⁻", "ωB97M-V": 0.71, "PBE0-D3(BJ)": 0.65, "r²SCAN-D4": 0.77, "B2GP-PLYP-D3(BJ)": 0.65, "CCSD(T)": 0.69}, {"member": "e⁻ + AuCl(C2H4) → Au(C2H4) + Cl⁻", "ωB97M-V": 0.93, "PBE0-D3(BJ)": 1.0, "r²SCAN-D4": 1.01, "B2GP-PLYP-D3(BJ)": 0.96, "CCSD(T)": 0.92}], "agreement": {"margin": 0.05, "all methods": {"on_each_member's_sign": {"agree": 3, "disagree": 0}, "on_each_pair's_order": {"agree": 3, "disagree": 0}}, "PBE0-D3(BJ) against ωB97M-V": {"on_each_member's_sign": {"agree": 3, "disagree": 0}, "on_each_pair's_order": {"agree": 3, "disagree": 0}, "mean_difference": 0.00333, "mean_absolute_difference_as_percent_of_the_mean_size": 4.1, "mean_absolute_difference_in_changes_between_members_as_percent_of_their_mean_size": 15.3}, "r²SCAN-D4 against ωB97M-V": {"on_each_member's_sign": {"agree": 3, "disagree": 0}, "on_each_pair's_order": {"agree": 3, "disagree": 0}, "mean_difference": 0.12, "mean_absolute_difference_as_percent_of_the_mean_size": 11.2, "mean_absolute_difference_in_changes_between_members_as_percent_of_their_mean_size": 18.8}, "B2GP-PLYP-D3(BJ) against ωB97M-V": {"on_each_member's_sign": {"agree": 3, "disagree": 0}, "on_each_pair's_order": {"agree": 3, "disagree": 0}, "mean_difference": 0.03, "mean_absolute_difference_as_percent_of_the_mean_size": 6.6, "mean_absolute_difference_in_changes_between_members_as_percent_of_their_mean_size": 21.2}, "CCSD(T) against ωB97M-V": {"on_each_member's_sign": {"agree": 3, "disagree": 0}, "on_each_pair's_order": {"agree": 3, "disagree": 0}, "mean_difference": 0.0533, "mean_absolute_difference_as_percent_of_the_mean_size": 6.9, "mean_absolute_difference_in_changes_between_members_as_percent_of_their_mean_size": 24.7}}}, {"quantity": "the threshold at 0 K of dissociative ionisation, in eV", "methods_and_checks": ["A threshold is the least energy that an electron has to bring for the parts at rest, with no barrier or resonance calculated, and a negative one means that the step gives out energy. Single points in PySCF, in a triple-zeta basis with diffuse functions (quadruple zeta for CCSD(T)), on ωB97X-D3(BJ) structures, with a shared spin–orbit shift and, unless the value is vertical, zero-point energy. A member may never have been made. Each ion has the lowest form that any start reached. Other isomers weren't searched for, and may lie lower. The check that follows covers only the members that are marked as within it. On 16 measured thresholds of dissociative ionisation (of halomethanes, three hydrides and three carbonyls), ωB97M-V is off by a mean of 0.25 eV (2.1%), which passes the limit of 3% that was set beforehand, as do its trends."], "members": [{"member": "e⁻ + CuCl(C2H4) → Cu(C2H4)⁺ + Cl + 2 e⁻", "ωB97M-V": 10.95, "PBE0-D3(BJ)": 11.02, "r²SCAN-D4": 11.43, "B2GP-PLYP-D3(BJ)": 11.05, "CCSD(T)": 11.12}, {"member": "e⁻ + AgCl(C2H4) → Ag(C2H4)⁺ + Cl + 2 e⁻", "ωB97M-V": 10.16, "PBE0-D3(BJ)": 10.25, "r²SCAN-D4": 10.51, "B2GP-PLYP-D3(BJ)": 10.21, "CCSD(T)": 10.28}, {"member": "e⁻ + AuCl(C2H4) → Au(C2H4)⁺ + Cl + 2 e⁻", "ωB97M-V": 11.17, "PBE0-D3(BJ)": 11.27, "r²SCAN-D4": 11.51, "B2GP-PLYP-D3(BJ)": 11.24, "CCSD(T)": 11.26}], "agreement": {"margin": 0.05, "all methods": {"on_each_member's_sign": {"agree": 3, "disagree": 0}, "on_each_pair's_order": {"agree": 3, "disagree": 0}}, "PBE0-D3(BJ) against ωB97M-V": {"on_each_member's_sign": {"agree": 3, "disagree": 0}, "on_each_pair's_order": {"agree": 3, "disagree": 0}, "mean_difference": 0.0867, "mean_absolute_difference_as_percent_of_the_mean_size": 0.8, "mean_absolute_difference_in_changes_between_members_as_percent_of_their_mean_size": 3.0}, "r²SCAN-D4 against ωB97M-V": {"on_each_member's_sign": {"agree": 3, "disagree": 0}, "on_each_pair's_order": {"agree": 3, "disagree": 0}, "mean_difference": 0.39, "mean_absolute_difference_as_percent_of_the_mean_size": 3.6, "mean_absolute_difference_in_changes_between_members_as_percent_of_their_mean_size": 13.9}, "B2GP-PLYP-D3(BJ) against ωB97M-V": {"on_each_member's_sign": {"agree": 3, "disagree": 0}, "on_each_pair's_order": {"agree": 3, "disagree": 0}, "mean_difference": 0.0733, "mean_absolute_difference_as_percent_of_the_mean_size": 0.7, "mean_absolute_difference_in_changes_between_members_as_percent_of_their_mean_size": 5.0}, "CCSD(T) against ωB97M-V": {"on_each_member's_sign": {"agree": 3, "disagree": 0}, "on_each_pair's_order": {"agree": 3, "disagree": 0}, "mean_difference": 0.127, "mean_absolute_difference_as_percent_of_the_mean_size": 1.2, "mean_absolute_difference_in_changes_between_members_as_percent_of_their_mean_size": 7.9}}}, {"quantity": "the threshold at 0 K of dissociative attachment, with the electron on what remains, in eV", "methods_and_checks": ["A threshold is the least energy that an electron has to bring for the parts at rest, with no barrier or resonance calculated, and a negative one means that the step gives out energy. Single points in PySCF, in a triple-zeta basis with diffuse functions (quadruple zeta for CCSD(T)), on ωB97X-D3(BJ) structures, with a shared spin–orbit shift and, unless the value is vertical, zero-point energy. A member may never have been made. Each ion has the lowest form that any start reached. Other isomers weren't searched for, and may lie lower. Thresholds of attachment aren't checked against measurements."], "members": [{"member": "e⁻ + CuCl(C2H4) → Cu(C2H4)⁻ (as loosely held pieces) + Cl", "note": "Cu(C2H4)⁻ has 2 stretched or broken Cu–C bonds (4.22, 4.99 Å). Without the long bonds, its pieces are Cu (Hirshfeld charge -0.89) and C2H4 (Hirshfeld charge -0.11). So this value isn't comparable with an intact ion's.", "ωB97M-V": 4.16, "PBE0-D3(BJ)": 4.11, "r²SCAN-D4": 4.44, "B2GP-PLYP-D3(BJ)": 4.23, "CCSD(T)": 4.18}, {"member": "e⁻ + AgCl(C2H4) → Ag(C2H4)⁻ (as loosely held pieces) + Cl", "note": "Ag(C2H4)⁻ has 2 stretched or broken Ag–C bonds (4.12, 4.13 Å). Without the long bonds, its pieces are Ag (Hirshfeld charge -0.87) and C2H4 (Hirshfeld charge -0.13). So this value isn't comparable with an intact ion's.", "ωB97M-V": 3.18, "PBE0-D3(BJ)": 3.02, "r²SCAN-D4": 3.18, "B2GP-PLYP-D3(BJ)": 3.0, "CCSD(T)": 2.89}, {"member": "e⁻ + AuCl(C2H4) → Au(C2H4)⁻ (as loosely held pieces) + Cl", "note": "Au(C2H4)⁻ has 2 stretched or broken Au–C bonds (3.87 Å). Without the long bonds, its pieces are Au (Hirshfeld charge -0.85) and C2H4 (Hirshfeld charge -0.15). So this value isn't comparable with an intact ion's. ωB97M-V is 0.43 eV from CCSD(T) for this value, so the main value is unsure.", "ωB97M-V": 2.91, "PBE0-D3(BJ)": 2.83, "r²SCAN-D4": 2.91, "B2GP-PLYP-D3(BJ)": 2.67, "CCSD(T)": 2.48}], "agreement": {"margin": 0.05, "all methods": {"on_each_member's_sign": {"agree": 3, "disagree": 0}, "on_each_pair's_order": {"agree": 3, "disagree": 0}}, "PBE0-D3(BJ) against ωB97M-V": {"on_each_member's_sign": {"agree": 3, "disagree": 0}, "on_each_pair's_order": {"agree": 3, "disagree": 0}, "mean_difference": -0.0967, "mean_absolute_difference_as_percent_of_the_mean_size": 2.8, "mean_absolute_difference_in_changes_between_members_as_percent_of_their_mean_size": 8.8}, "r²SCAN-D4 against ωB97M-V": {"on_each_member's_sign": {"agree": 3, "disagree": 0}, "on_each_pair's_order": {"agree": 3, "disagree": 0}, "mean_difference": 0.0933, "mean_absolute_difference_as_percent_of_the_mean_size": 2.7, "mean_absolute_difference_in_changes_between_members_as_percent_of_their_mean_size": 22.4}, "B2GP-PLYP-D3(BJ) against ωB97M-V": {"on_each_member's_sign": {"agree": 3, "disagree": 0}, "on_each_pair's_order": {"agree": 3, "disagree": 0}, "mean_difference": -0.117, "mean_absolute_difference_as_percent_of_the_mean_size": 4.8, "mean_absolute_difference_in_changes_between_members_as_percent_of_their_mean_size": 24.8}, "CCSD(T) against ωB97M-V": {"on_each_member's_sign": {"agree": 3, "disagree": 0}, "on_each_pair's_order": {"agree": 3, "disagree": 0}, "mean_difference": -0.233, "mean_absolute_difference_as_percent_of_the_mean_size": 7.2, "mean_absolute_difference_in_changes_between_members_as_percent_of_their_mean_size": 36.0}}}]}